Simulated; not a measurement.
{"step": "Rh(C2H4)2(acac)* + H* → Rh(C2H4)2* + Hacac*", "abbreviations": {"Hacac": "acetylacetone (enol), C5H8O2", "acac": "acetylacetonate, C5H7O2"}, "face": "Rh(100)", "about": "Part of a network of reactions for the thermal atomic layer deposition of Rh on itself. The slab was cut from the crystal at rev-vdW-DF2's lattice (a = 3.811 Å), and is 7.6 Å thick, with its lowest 60% of atoms held. In rev-vdW-DF2 its surface energy is 14% above that of the lowest face that was tried, (111). In rev-vdW-DF2's tests of this slab with Cl, CO and an adatom, a finer k-mesh than the energies' moved an energy of adsorption by up to 0.01 eV (0.6%), a wider cell (where the site was the same) by 0.007 eV (0.4%), and more held layers by 0.02 eV (1.1%), where the percentages are of those energies' mean size.", "method": "Plane-wave PAW DFT in our DFT code. rev-vdW-DF2 made the structures and vibrations, from starts that learned potentials proposed, and r²SCAN+rVV10, optB88-vdW and RPBE are single points on those structures. optB88-vdW is close kin to rev-vdW-DF2, so their agreement shows little, and RPBE has no dispersion, so it binds large fragments too weakly. A star marks what is adsorbed. Each fragment is alone in its cell on a clean face, where a film that grows is crowded and rough. Energies are electronic, with no zero-point energy unless they say so. The slab is Rh125, with its lowest 75 atoms held, in a cell of 1.82 nm² by 25 Å, with a dipole correction. Its k-mesh is 2×2 shifted for structures and 3×3 shifted for energies, which are extrapolated from a Gaussian smearing of 0.2 eV. Each energy had a search for lower electronic states. rev-vdW-DF2's also tested for a magnet, and the other methods have spin only where it found one. Wavenumbers are with the slab held still, so by the reduced mass the stretch of a bond to one of its atoms is too low, by up to about half where that atom is much the lighter. Reactants and products are each at their lowest found, and apart, from runs that aren't among those timed here. For a metal complex that any cycle doses, a whole silane, H2, O2, O3 and N2O, that is only among the forms in which it lands from the gas. Atoms count as bonded within 1.22 times the sum of their covalent radii plus 0.1 Å, and hollows of different stacking aren't told apart.", "search": "The learned potential PET-MAD began 64 scans, and refined the lowest. Another learned potential climbed from 32 copies of the lowest tops. DFT tried 1 of the lowest paths, and a lower one may exist. Moves between sites and conformers are taken to be faster than the step. One calculator jumped between all these structures, which is the likely cause of any warning on its trajectory's energy.", "known_errors": ["Against 15 barriers of small molecules on Ru, Rh, Ir and NiAl, derived from measurements (three are those of functionals that match molecular beams, one of them RPBE), the mean absolute error was 0.41 eV (46% of the mean size) in rev-vdW-DF2, 0.50 (55%) in r²SCAN+rVV10, 0.35 (39%) in optB88-vdW and 0.16 (18%) in RPBE. On average rev-vdW-DF2 put the 7 from the gas 0.56 eV (77%) too low, the 5 splittings on the surface 0.29 eV (31%) too low and the 3 recombinations 0.28 eV (22%) too high. In rev-vdW-DF2, 29 differences between them of over 0.2 eV (0.87 on average) were 58% off, and 86% had the right sign. So rev-vdW-DF2 missed our pass mark (0.2 eV and 25%, with differences under 50% off and 85% right in sign). RPBE met it. Trends between faces are barely tested. No measured case had a halogen, a precursor or a large ligand, or was on Mo or a silicide.", "In all 26 whole reactions that were checked against tabulated enthalpies (of metal halides, carbonyls and RuO₄), all four methods put the way from the gaseous precursor to the film too far uphill, by a mean 1.6 to 1.9 eV a molecule (47% to 57% of the mean size). Their spread doesn't show this error, and how it's shared among the steps is unknown.", "A random 162 steps were searched again on PET-MAD alone, about three times as hard and from another seed. In rev-vdW-DF2 its top was over 0.1 eV lower (about 14% of a typical barrier) in 24, and that much higher in 11. Only 10 of the lower ones were converged saddles that lead to the products, and those were at most 0.5 eV lower.", "As a test of the program alone, VASP made r²SCAN+rVV10 single points on the same structures for 1099 steps of smaller fragments without spin. Its barriers differed from our DFT code's by a mean 0.004 eV (0.6% of their mean size), and by at most 0.03."], "outcome": "The top is a saddle that was converged on DFT's forces, with a negative curvature along its mode. DFT relaxations from its two sides gave the structures before and after it. Those could stop at 0.05 eV/Å, so either may be a shelf and no true minimum. It's the highest point of a path of several stages, not all of which DFT followed.", "top_above_the_reactants_eV": {"r²SCAN+rVV10": 1.4, "optB88-vdW": 1.17, "RPBE": 0.9}, "reaction_energy_eV": {"rev-vdW-DF2": -0.76, "r²SCAN+rVV10": -0.72, "optB88-vdW": -0.71, "RPBE": -0.91, "range": "0.20 eV, 26% of their mean size (0.05 eV without RPBE)", "signs": "agree"}, "rates": {"about": "By transition-state theory, at kT/h over the highest in free energy of the top and the two sides, with no tunnelling, diffusion or count of equivalent paths. Where two fragments meet, a constant is per site, and is to be multiplied by both coverages. The adsorbate's atoms vibrate harmonically on a rigid slab, with imaginary modes and those under 50 cm⁻¹ raised to that, which understates the entropy of what is loosely bound.", "°C": [200, 300, 400], "forward": {"rev-vdW-DF2_zero_point_change_to_the_top_eV": 0.06, "rev-vdW-DF2_prefactor_over_the_top_at_300_°C_per_s": "4.6e+13", "log10_rate_constant_per_s": {"rev-vdW-DF2": [0.0, 2.5, 4.2], "r²SCAN+rVV10": [-2.0, 0.8, 2.8], "optB88-vdW": [0.5, 2.9, 4.5], "RPBE": [3.3, 5.2, 6.5], "range": [5.3, 4.4, 3.7], "range_without_RPBE": [2.5, 2.1, 1.7]}}, "backward": {"rev-vdW-DF2_zero_point_change_to_the_top_eV": -0.01, "rev-vdW-DF2_prefactor_over_the_top_at_300_°C_per_s": "1.5e+13", "log10_rate_constant_per_s": {"rev-vdW-DF2": [-7.9, -4.1, -1.5], "r²SCAN+rVV10": [-9.4, -5.4, -2.6], "optB88-vdW": [-6.8, -3.3, -0.8], "RPBE": [-6.1, -2.7, -0.3], "range": [3.3, 2.7, 2.3], "range_without_RPBE": [2.6, 2.1, 1.8]}}}, "in_rev-vdW-DF2": {"apart": {"Rh(C2H4)2(acac)*": "Rh to 4 Rh; C to 1 Rh (×3); H to 1 Rh; O to 1 Rh (×2); C to 2 Rh", "H*": "H to 2 Rh", "Rh(C2H4)2*": "Rh to 4 Rh; C to 1 Rh (×2)", "Hacac*": "C to 1 Rh (×2); O to 1 Rh (×2); C to 2 Rh"}, "along_the_path": {"before": {"eV_against_the_top_on_the_structures_mesh": -0.73, "parting_Rh1–O19_Å": 2.33, "forming_O27–H28_Å": 0.98, "bonded": "Rh to 4 Rh; C to 1 Rh (×4); O to 1 Rh"}, "top": {"eV_against_the_top_on_the_structures_mesh": 0.0, "parting_Rh1–O19_Å": 3.21, "forming_O27–H28_Å": 0.99, "bonded": "Rh to 2 Rh; C to 1 Rh (×3); H to 1 Rh; O to 1 Rh (×2); C to 2 Rh"}, "after": {"eV_against_the_top_on_the_structures_mesh": -1.36, "parting_Rh1–O19_Å": 4.6, "forming_O27–H28_Å": 0.98, "bonded": "Rh to 4 Rh; C to 1 Rh (×4); H to 1 Rh; O to 1 Rh (×2); C to 2 Rh"}}, "at_the_top": {"bonds_to_the_slab_Å": {"Rh1–Rh(s)": [2.48, 2.64], "C8–Rh(s)": [2.3], "H10–Rh(s)": [1.94], "C18–Rh(s)": [2.17], "O19–Rh(s)": [2.03], "C20–Rh(s)": [2.31, 2.49], "C22–Rh(s)": [2.07], "O27–Rh(s)": [2.39]}, "own_bonds_Å": {"Rh1–C2": 2.18, "Rh1–C5": 2.18, "C2–C5": 1.4, "Rh1–C8": 2.13, "C8–H10": 1.18, "Rh1–C11": 2.15, "C8–C11": 1.42, "C14–C18": 1.51, "C18–O19": 1.33, "C18–C20": 1.46, "C20–C22": 1.46, "C22–C23": 1.51, "C22–O27": 1.42}, "bader_charge_e": -0.32, "bader_charges_e": {"Rh1": 0.29, "C2": -0.09, "C5": -0.11, "C8": -0.2, "C11": -0.08, "C14": 0.02, "C18": 0.61, "O19": -1.01, "C20": -0.11, "C22": 0.38, "C23": 0.02, "O27": -1.02}, "work_function_eV": {"clean": 5.37, "with_it": 4.53}, "d_band_centre_of_the_bonded_atoms_when_clean_eV": -1.69, "largest_move_of_a_slab_atom_Å": 0.13, "wavenumbers_cm-1": "64i 60 64 72 74 77 97 111 124 140 152 171 184 188 192 217 233 256 278 307 346 355 366 382 399 415 441 501 525 567 595 606 618 727 760 793 838 853 860 880 884 897 927 939 976 990 1007 1019 1066 1102 1110 1159 1174 1185 1219 1250 1296 1304 1335 1347 1396 1398 1399 1413 1413 1425 1436 1480 2018 2878 2891 2938 2949 2994 3008 3021 3028 3030 3041 3048 3085 3120 3125 3429", "structure_Å": "Rh1 0.00 0.00 2.17; C2 -0.56 -1.03 4.01; H3 0.00 -0.62 4.85; H4 -1.65 -0.97 4.08; C5 0.04 -1.95 3.14; H6 1.08 -2.25 3.27; H7 -0.58 -2.63 2.55; C8 0.75 1.98 2.36; H9 1.81 2.01 2.60; H10 0.46 2.86 1.63; C11 -0.21 1.76 3.39; H12 0.14 1.62 4.42; H13 -1.23 2.15 3.30; C14 -4.93 -2.22 2.92; H15 -6.02 -2.23 2.91; H16 -4.55 -3.17 2.51; H17 -4.57 -2.15 3.97; C18 -4.35 -1.06 2.13; O19 -3.03 -1.05 2.04; C20 -5.14 0.17 2.05; H21 -6.18 0.05 2.38; C22 -4.71 1.56 2.09; C23 -5.53 2.51 2.94; H24 -5.30 2.35 4.01; H25 -6.60 2.35 2.78; H26 -5.30 3.56 2.69; O27 -3.32 1.77 2.26; H28 -3.19 2.75 2.27; Rh(s) 0.34 -1.09 -0.04; Rh(s) 0.34 1.65 0.13; Rh(s) -5.10 -1.07 0.09; Rh(s) -2.35 -1.06 0.13; Rh(s) -5.12 1.67 0.06; Rh(s) -2.37 1.68 0.06"}}, "notes": ["Whatever has over nine atoms other than H is in a wider cell than the rest. Each energy is taken against its own cell's clean slab."], "run_times": ["a search for a fragment's poses with the learned potential PET-MAD (152 atoms): 3,160 s on 16 vCPUs (AMD EPYC).", "a search for a step's saddles with the learned potential PET-MAD (153 atoms): 7,269 s on 16 vCPUs (AMD EPYC).", "rev-vdW-DF2 search for a saddle and its ends in our DFT code, with the learned potential PET-MAD choosing the steps (153 atoms): 2,136 s on 16 vCPUs (AMD EPYC).", "rev-vdW-DF2 relaxation of a slab in our DFT code (125 atoms): 209 s on 16 vCPUs (Intel Xeon).", "a run of our DFT code that needed more memory, 2 runs (125 to 153 atoms): 336 to 912 s each on 16 vCPUs (AMD EPYC, Intel Xeon).", "rev-vdW-DF2 single point on a slab in our DFT code, with a search for lower electronic states, 2 runs (125 to 153 atoms): 900 to 1,073 s each on 32 vCPUs (Intel Xeon).", "r²SCAN+rVV10 single point on a slab in our DFT code, with a search for lower electronic states, 2 runs (125 to 153 atoms): 561 to 639 s each on 16 vCPUs (Intel Xeon).", "optB88-vdW single point on a slab in our DFT code, with a search for lower electronic states, 2 runs (125 to 153 atoms): 151 to 156 s each on 16 vCPUs (AMD EPYC).", "RPBE single point on a slab in our DFT code, with a search for lower electronic states, 2 runs (125 to 153 atoms): 203 to 285 s each on 16 vCPUs (Intel Xeon).", "rev-vdW-DF2 single point on a slab in our DFT code, with a search for lower electronic states (125 atoms): 210 s on 16 vCPUs (Intel Xeon).", "searches for saddles and their ends with a learned potential, and not DFT (153 atoms): 25 s on one shared H100.", "rev-vdW-DF2 force constants of an adsorbate by finite differences in our DFT code, 5 runs (153 atoms): 1,433 to 1,967 s each on 16 vCPUs (AMD EPYC)."]}